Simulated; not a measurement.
{"fragment": "H", "formula": "H", "covered_by": "Cl*, 14 in the cell, or 8.9 a nm²", "face": "IrSi(011)", "about": "Part of a network of reactions for the thermal atomic layer deposition of IrSi on itself. The slab was cut from the crystal at rev-vdW-DF2's lattice (a = 5.556, b = 3.295, c = 6.265 Å), and is 7.4 Å thick, with its lowest 50% of atoms held and Si outermost. In rev-vdW-DF2 it had the lowest surface energy, by only 1 to 3%, of 38 endings of 9 low-index faces that aren't polar, each in its smallest cell, at chemical potentials midway between those of the film's equilibria with its two neighbouring solids. In rev-vdW-DF2's tests of this slab with Cl, CO and an adatom, a finer k-mesh than the energies' moved an energy of adsorption by up to 0.03 eV (1.6%), and more held layers by 0.07 eV (4.1%), where the percentages are of those energies' mean size.", "method": "Plane-wave PAW DFT in our DFT code. rev-vdW-DF2 made the structures and vibrations, from starts that learned potentials proposed, and r²SCAN+rVV10, optB88-vdW and RPBE are single points on those structures. optB88-vdW is close kin to rev-vdW-DF2, so their agreement shows little. RPBE has no dispersion, so it binds large fragments too weakly, to the slab and to each other. A star marks what is adsorbed. Energies are electronic, with no zero-point energy unless they say so. PET-MAD ran with D3 dispersion. The slab is Ir48Si48, with its lowest 48 atoms held, in a cell of 1.57 nm² by 22.5 Å, with a dipole correction. Its k-mesh is 2×2 shifted for structures and 2×2 shifted for energies, which are extrapolated from a Gaussian smearing of 0.2 eV. Each energy had a search for lower electronic states. rev-vdW-DF2's also tested for a magnet, and the other methods have spin only where it found one. In a bond or a structure the slab's atoms are marked (s) and the layer's (l), and z is from the slab's highest atom under the layer alone. Atoms count as bonded within 1.22 times the sum of their covalent radii plus 0.1 Å, and hollows of different stacking aren't told apart. Wavenumbers are with the slab held still, so by the reduced mass the stretch of a bond to one of its atoms is too low, by up to about half where that atom is much the lighter. The layer is held still too, so the stretch of a heavy atom's bond to one of its light atoms can be several times too low. The layer's copies are spectators, and whatever the equation names is added to them. Every structure has that same count, which stay whole on the slab but are arranged anew, and its energy is taken against the layer alone, as its own search arranged it, which needn't be the lowest way. What is added can squeeze the spectators into the rest of a small cell, which can cost more than on a wide face at this coverage. Only a metal atom that is added, bare or in a complex, may bond to spectators, and not if one of its ligands is their like. Any other bond to one counts as another species, and so as another step. Whether such a layer would form, or last at a process's temperature, isn't tested here.", "the_layer_alone_in_rev-vdW-DF2": {"copies_by_their_bonds": {"Cl to 1 Si": 8, "Cl to 2 Ir": 6}}, "known_errors": ["Against 9 binding energies of H, O and small molecules on Ru, Rh and Ir, derived from measurements, the mean absolute error was 0.33 eV (29% of the mean size) in rev-vdW-DF2, 0.49 (43%) in r²SCAN+rVV10, 0.33 (29%) in optB88-vdW and 0.29 (25%) in RPBE. In rev-vdW-DF2, all of them were too strong. RPBE's error is mostly that of NH₃ and two alkanes, which it binds too weakly or not at all. In rev-vdW-DF2, 7 differences between them of over 0.2 eV (0.61 on average) were 25% off, and 100% had the right sign. So rev-vdW-DF2 missed our pass mark (0.2 eV and 25%, with differences under 50% off and 85% right in sign). Trends between faces are barely tested. No measured case had a halogen, a precursor or a large ligand, or was on Mo or a compound.", "That check is of clean faces. Among spectators only two values were checked, water's binding among O on Ru and CO's barrier to burning among O on Rh (with 0.44 of a layer, against the measured 0.5), and the mean absolute error was 0.18 eV (20% of the mean size) in rev-vdW-DF2, 0.33 (37%) in r²SCAN+rVV10, 0.18 (21%) in optB88-vdW and 0.27 (30%) in RPBE. These are too few for a pass.", "A lower arrangement may exist. A fragment that is no step's reactant has seldom had such a start.", "Of 161 random states and tops on covered faces, a search twice as long from another seed found one lower by over 0.1 eV for 29 (18%), by 1.12 eV at most, and only a higher one for 25. It found one for 1 of the 2 that had none.", "In 14 random cases with no spin in the narrower cells, VASP's r²SCAN+rVV10 gave the saddles' heights over their two ends within 0.008 eV of this program's on average (1.0% of their mean size), and 0.04 eV at worst."], "search": "The learned potential PET-MAD relaxed 64 starts, and then 32 changes to the lowest. Some were set aside, as it bonded to a spectator (7 starts). Another learned potential relaxed the lowest again. DFT relaxed 5 of the proposed structures.", "reaction": "0.5 H2(g) → H*", "its_energy_eV": {"covered": {"rev-vdW-DF2": -0.57, "r²SCAN+rVV10": -0.81, "optB88-vdW": -0.43, "RPBE": -0.35, "range": "0.46 eV, 85% of their mean size (0.38 eV without RPBE)", "signs": "agree"}, "clean": {"rev-vdW-DF2": -0.36, "r²SCAN+rVV10": -0.53, "optB88-vdW": -0.29, "RPBE": -0.23}}, "rise_from_the_clean_face_eV": {"rev-vdW-DF2": -0.21, "r²SCAN+rVV10": -0.28, "optB88-vdW": -0.14, "RPBE": -0.12, "range": "0.16 eV, 85% of their mean size (0.14 eV without RPBE)", "signs": "agree"}, "in_rev-vdW-DF2": {"bonded": "H to 1 Ir", "bonded_on_the_clean_face": "H to 1 Ir", "bonds_to_the_slab_Å": {"H1–Ir(s)": [1.6]}, "bader_charge_e": -0.02, "work_function_eV": {"the_layer_alone": 5.97, "with_it": 5.95}, "wavenumbers_cm-1": "548 558 2135", "to_the_nearest_spectators_Å": ["H1–Cl(l) 2.89", "H1–Cl(l) 2.91", "H1–Cl(l) 3.33"], "structure_Å": "H1 0.00 0.00 0.36; Ir(s) 0.31 -0.29 -1.18; Cl(l) -0.16 -2.41 1.94; Cl(l) 2.41 0.09 2.00; Cl(l) 0.76 3.18 0.99"}, "run_times": ["a search for a fragment's layers with the learned potential PET-MAD (120 atoms): 4,595 s on 16 vCPUs (AMD EPYC).", "anneals by molecular dynamics, and relaxations with a learned potential, and not DFT (110 atoms): 106 s on one shared H100.", "relaxations with a learned potential, and not DFT, 2 runs (110 to 111 atoms): 1 to 2 s each on one shared H100.", "rev-vdW-DF2 relaxation of a slab in our DFT code, 10 runs (110 to 111 atoms): 87 to 518 s each on 16 vCPUs (AMD EPYC, Intel Xeon).", "rev-vdW-DF2 single point on a slab in our DFT code, with a search for lower electronic states, 3 runs (110 to 111 atoms): 52 to 592 s each on 16 vCPUs (AMD EPYC, Intel Xeon).", "a search for a fragment's poses with the learned potential PET-MAD (97 atoms): 49 s on 16 vCPUs (AMD EPYC).", "a search for a fragment's poses among spectators with the learned potential PET-MAD (111 atoms): 281 s on 16 vCPUs (AMD EPYC).", "r²SCAN+rVV10 single point on a slab in our DFT code, with a search for lower electronic states, 2 runs (110 to 111 atoms): 192 to 253 s each on 16 vCPUs (AMD EPYC, Intel Xeon).", "optB88-vdW single point on a slab in our DFT code, with a search for lower electronic states, 2 runs (110 to 111 atoms): 41 to 52 s each on 16 vCPUs (AMD EPYC).", "RPBE single point on a slab in our DFT code, with a search for lower electronic states, 2 runs (110 to 111 atoms): 27 to 31 s each on 16 vCPUs (AMD EPYC).", "rev-vdW-DF2 force constants of an adsorbate by finite differences in our DFT code (111 atoms): 161 s on 16 vCPUs (AMD EPYC)."]}